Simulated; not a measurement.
{"formula": "Sc6FeSb2", "space_group": "P-62m", "property": "relaxed structure and formation energy", "method": {"name": "r²SCAN", "program": "dft", "known_error": "On magnetic metals in our tests, it missed measured formation enthalpies by 0.08 eV per atom and volumes by 2% on average."}, "notes": ["A learned potential took the relaxation's first steps, and DFT finished it. No distortion of lower symmetry was looked for, except any that an order of spins or orbitals brings, so the crystal may be unstable against one.", "The values with spin–orbit coupling rest on a further run, with no atom moved and the spins started along c. All the others leave it out.", "The hull is built from a list of measured and predicted phases of these elements, in the same method. Most of those were relaxed by a learned potential and then loosely by DFT, which in a few left the potential's cell as it was.", "In our tests the cohesive energies of 22 transition metals missed by 0.4 eV per atom on average, and a compound carries its elements' errors in proportion.", "The states at the Fermi level are averaged over about 0.1 eV.", "A label such as Sc1 counts that element's sites, in the structure's order.", "Our list of phases has no other structure of this formula, so none was compared.", "r²SCAN puts the magnetic metals Cr, Fe and Co too low in energy beside many of their compounds, so one that has been made can seem unstable, most of all where that element is among its competing phases. In our tests, the formation energies of CoSb, Co₂P, Zr₂Co, HfCo₂, FeGe, FeSi and Cr₃Si lay about 0.1 to 0.2 eV per atom above measured ones, but those of Pt's alloys with Cr or Fe (CrPt₃, FePt, FePt₃ and Fe₃Pt) lay about as far below.", "r²SCAN can give a metal moments that are too large, or that the real one lacks, and can choose the wrong order."], "values": {"formation_energy_eV_per_atom": -0.608, "energy_above_hull_meV_per_atom": 19, "cohesive_energy_eV_per_atom": 4.38, "band_gap_eV": 0.0, "states_at_fermi_level_per_eV_per_atom": 0.65, "unenhanced_sommerfeld_coefficient_mJ_per_K2_per_mol_of_atoms": 1.53, "density_g_per_cm3": 4.73, "volume_Å3_per_atom": 22.2, "magnetic_order": "ferromagnetic", "kind_of_order_is_decided_in_this_method": true, "net_moment_μB_per_formula_unit": 0.78, "formation_energy_with_spin_orbit_eV_per_atom": -0.607, "band_gap_with_spin_orbit_eV": 0.0, "states_at_fermi_level_with_spin_orbit_per_eV_per_atom": 0.65, "dimensions_of_bonding": 3, "is_polar": false, "nearest_neighbours_Å": {"Sc–Fe": 2.68, "Sc–Sb": 2.99}, "neighbours": {"Sc1": "1 Fe at 2.99 Å, 4 Sb at 3.07 Å and 6 Sc (4 at 3.27 and 2 at 3.46 Å)", "Sc2": "2 Fe at 2.68 Å (95° apart), 2 Sb at 2.99 Å and 8 Sc (2 at 3.13, 4 at 3.27 and 2 at 3.46 Å)", "Fe": "9 Sc (6 at 2.68 and 3 at 2.99 Å) [tricapped trigonal prism]", "Sb": "9 Sc (3 at 2.99 and 6 at 3.07 Å)"}, "shortest_distances_of_other_pairs_Å": {"Fe–Fe": 3.95, "Sb–Sb": 3.95}, "lowest_mixture_of_other_formulas": [{"formula": "Sc2Sb", "space_group": "P4/nmm", "share_of_atoms": 0.667, "formation_energy_eV_per_atom": -0.899, "structure_is_from": "the Materials Project"}, {"formula": "ScFe2", "space_group": "Fd-3m", "share_of_atoms": 0.167, "formation_energy_eV_per_atom": -0.164, "structure_is_from": "the Materials Project"}, {"formula": "Sc", "share_of_atoms": 0.167}], "energy_above_that_mixture_meV_per_atom": 19}, "measured": ["Measured at an unlisted temperature: a = 7.587 Å and c = 3.937 Å (Morozkin, Journal of Alloys and Compounds 353, L16, 2003; COD 1531851). The relaxed volume is 1.8% larger. In the measured cell, the relaxed fractional coordinates put every atom within 0.03 Å of its measured place.", "Measured: volume 21.81 Å³/atom (diffraction)."], "structure": {"cell": {"a": 7.645, "c": 3.948}, "sites": [["Sc", "3f", 0.3917, 0, 0], ["Sc", "3g", 0.7637, 0, 0.5], ["Fe", "1a", 0, 0, 0], ["Sb", "2d", "1/3", "2/3", 0.5]], "relaxed_in": "r²SCAN", "before_relaxation": {"source": "a measured one from the Crystallography Open Database", "space_group": "P-62m", "cell": {"a": 7.587, "c": 3.937}, "sites": [["Sc", "3f", 0.395, 0, 0], ["Sc", "3g", 0.766, 0, 0.5], ["Fe", "1a", 0, 0, 0], ["Sb", "2d", "1/3", "2/3", 0.5]]}}, "notes_on_the_results": {"notes": ["The formation energy is relative to hcp Sc (ferromagnetic in r²SCAN, unlike the real metal; the moments lower it by about 40 meV per atom), ferromagnetic bcc Fe and rhombohedral Sb.", "The relaxed crystal is itself among the listed phases, one from the Materials Project, and the Materials Project or the COD lists a sample in its space group."]}, "run_times": {"relaxation_and_ground_state": ["r²SCAN single point, 9 runs (9 atoms): from 8 s (250 k-points, light settings) to 94 s (637 k-points, spin-polarised) on 4 vCPUs, summing to 8.2 min.", "r²SCAN single point, 8 runs (spin-polarised): from 11 s (18 atoms, 5×5×5 k-mesh, light settings) to 6.5 min (36 atoms, 120 k-points, light settings) on 16 vCPUs, summing to 13 min.", "r²SCAN single point (36 atoms, 156 k-points, spin-polarised): 5.2 min on 32 vCPUs (AMD EPYC).", "r²SCAN relaxation (9 atoms, 250 k-points, spin-polarised, 7 steps): 97 s on 16 vCPUs (AMD EPYC).", "r²SCAN single point with band energies (9 atoms, 624 k-points, bands at 128 k-points, spin-polarised): 78 s on 16 vCPUs (AMD EPYC).", "r²SCAN single point with density of states (9 atoms, 128 k-points, 1,024-point k-mesh for the density of states, spin-polarised): 16 s on 16 vCPUs (AMD EPYC).", "r²SCAN+SOC single point with density of states (9 atoms, 128 k-points, 1,024-point k-mesh for the density of states): 2.4 min on 16 vCPUs (AMD EPYC).", "Together these used 8.2 vCPU-hours."]}}